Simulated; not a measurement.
{"formula": "BaAl2SnS6", "space_group": "C2/c", "property": "orbital make-up of the electronic states", "method": {"name": "r²SCAN+rVV10, with Löwdin's projections of the states", "program": "our DFT code", "known_error": "In our tests on 61 crystals, our DFT code and VASP agreed within 0.05 eV on a centre and 1 point on a share nine times in ten, but another choice of orbitals often changes a share by 10 to 60% of itself, and typically moves a centre by 0.1 eV, or by 0.3 for an early metal's d and 0.7 for a metal's p."}, "notes": ["Our DFT code projects the states on free atoms' orbitals, made orthogonal by Löwdin's method, and our own script averages over energy, so counts and shares are approximate.", "A shell's centre is the mean energy of the middle 80% of its filled states, over all its element's atoms, and its marks are the means around their 10% and 90% points. Its count includes its share of the bonds, so a formally empty shell has one too.", "Energies are from the valence-band top, and states are counted down to −17 eV. A shell may have gaps between its marks, so its centre is a mean and needn't be a level. Weight in a distant band can pull a mark far out, and the centre too.", "The shares of the highest filled and the lowest empty state are means over any states that are degenerate with them. Those within 0.3 eV can differ, since a flatter band nearby can outweigh that state.", "The rest of the states lies in shells that aren't named, such as most elements' outer s, or in no orbital, as between the atoms. Most metals' empty p shells aren't projected on, so their neighbours' counts and shares take in part of that weight.", "The empty d shell of Ba is projected on for the shares, and not for the counts.", "The d shell of Ba is wide enough to take in part of the neighbours' states, so its weight in the filled states can be too high.", "These states are calculated without spin–orbit coupling, which would split Ba 5p and Sn 5p."], "caution": "The crystal's structure or ground state is in some doubt; see the notes after the results.", "structure": {"cell": {"a": 12.638, "b": 11.273, "c": 6.945, "beta": 107.38}, "sites": [["Ba", "4e", 0, 0.1765, 0.25], ["Al", "8f", 0.2087, 0.0912, 0.7791], ["Sn", "4e", 0, 0.6034, 0.25], ["S", "8f", 0.1034, 0.4162, 0.1323], ["S", "8f", 0.1487, 0.2753, 0.6708], ["S", "8f", 0.1375, 0.0329, 0.0179]], "relaxed_in": "r²SCAN+rVV10", "starting_structure": "a calculated one from the Alexandria database"}, "values": {"filled_shells": {"Ba 5p": {"electrons_per_atom": 6.0, "centre_eV": -11.2, "lower_mark_eV": -12.4, "upper_mark_eV": -10.4}, "Al 3p": {"electrons_per_atom": 1.6, "centre_eV": null, "lower_mark_eV": null, "upper_mark_eV": -1.7}, "Sn 5s": {"electrons_per_atom": 1.2, "centre_eV": -7.72, "lower_mark_eV": -13.1, "upper_mark_eV": -4.7}, "Sn 5p": {"electrons_per_atom": 1.9, "centre_eV": null, "lower_mark_eV": null, "upper_mark_eV": -2.1}, "S 3p": {"electrons_per_atom": 4.8, "centre_eV": -1.93, "lower_mark_eV": -4.8, "upper_mark_eV": -0.4}}, "shares_within_0.3_eV_of_the_valence_band_top_percent": {"S 3p": 92, "Ba 5d": 3, "Al 3p": 1, "the rest": 3}, "shares_within_0.3_eV_of_the_conduction_band_bottom_percent": {"S 3p": 44, "Sn 5s": 32, "Al 3p": 6, "Ba 5d": 2, "Sn 5p": 1, "the rest": 15}, "shares_of_the_highest_filled_state_percent": {"S 3p": 94, "Ba 5d": 2, "Al 3p": 1, "the rest": 3}, "shares_of_the_lowest_empty_state_percent": {"S 3p": 39, "Sn 5s": 33, "Al 3p": 7, "Ba 5d": 3, "the rest": 19}}, "ground_state": {"method": "r²SCAN+rVV10", "program": "our DFT code", "energy_above_hull_meV_per_atom": 83, "magnetic_order": "none"}, "notes_on_the_results": {"notes": ["Part of Al 3p lies far down, among the s bands, which pull its lower mark down to −12.5 eV, and can pull its centre too, which comes out at −6.20 eV, so neither is given as a value.", "Part of Sn 5p lies far down, among the s bands, which pull its lower mark down to −12.6 eV, and can pull its centre too, which comes out at −5.52 eV, so neither is given as a value.", "The highest energy at which Ba 5p holds most of the states is −10.61 eV, and the next band begins 3.15 eV above that.", "The remaining notes are on the crystal's structure and ground state.", "The crystal's relaxation moved far from the starting structure.", "At its size, the gap in r²SCAN+rVV10 is typically 20 to 40% too narrow, by our tests, and can be under half the real one."]}, "run_times": {"this_property": ["Our DFT code, r²SCAN+rVV10 single point with density of states, 2 runs (20 atoms, 36 k-points, 441-point k-mesh for the density of states): 41 to 48 s each on 16 vCPUs (AMD EPYC).", "Of these, the runs added for the analysis of the shells (methods run: r²SCAN+rVV10) used 13 vCPU-minutes.", "Of these, the runs added for the analysis of the band edges (methods run: r²SCAN+rVV10) used 11 vCPU-minutes.", "A calculation may also rest on runs that weren't added for it."]}}